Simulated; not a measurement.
{"formula": "La2AuZn4Ge3", "space_group": "P-4m2", "property": "electric field gradients and quadrupole couplings", "method": {"name": "r²SCAN", "program": "dft", "known_error": "These runs use's own PAW data, which differ from the ground state's."}, "notes": ["The gradients are for atoms at rest. Vzz is the tensor's principal value of largest size. A coupling is the size of eQVzz/h, for the isotope's tabulated quadrupole moment Q (Stone, IAEA, INDC(NDS)-0833, 2021). A site's number counts its element's sites in the structure's order.", "Spin–orbit coupling is left out, which can move the gradients at and beside Au. In our tests it moved some heavy elements' by next to nothing, and Bi's in Bi₂Se₃ by over half."], "caution": "Some of these results are doubtful; see the notes after them.", "values": {"sites": {"La": {"Vzz_1e21_V_per_m2": -5.49, "asymmetry": 0.5, "isotope": "139La", "quadrupole_coupling_size_MHz": 27.4, "highest_NQR_line_MHz": 5.71}, "Au": {"Vzz_1e21_V_per_m2": -25.7, "asymmetry": 0.0, "Vzz_axis": "along c", "isotope": "197Au", "quadrupole_coupling_size_MHz": 340, "highest_NQR_line_MHz": 170}, "Zn1": {"Vzz_1e21_V_per_m2": -2.39, "asymmetry": 0.0, "isotope": "67Zn", "quadrupole_coupling_size_MHz": 7.04, "highest_NQR_line_MHz": 2.11}, "Zn2": {"Vzz_1e21_V_per_m2": -2.67, "asymmetry": 0.0, "isotope": "67Zn", "quadrupole_coupling_size_MHz": 7.87, "highest_NQR_line_MHz": 2.36}, "Zn3": {"Vzz_1e21_V_per_m2": -3.03, "asymmetry": 0.78, "isotope": "67Zn", "quadrupole_coupling_size_MHz": 8.94, "highest_NQR_line_MHz": 2.45}, "Ge1": {"Vzz_1e21_V_per_m2": -11.2, "asymmetry": 0.0, "isotope": "73Ge", "quadrupole_coupling_size_MHz": 53.0, "highest_NQR_line_MHz": 8.83}, "Ge2": {"Vzz_1e21_V_per_m2": 2.46, "asymmetry": 0.39, "isotope": "73Ge", "quadrupole_coupling_size_MHz": 11.6, "highest_NQR_line_MHz": 1.92}}}, "structure": {"cell": {"a": 4.336, "c": 10.518}, "sites": [["La", "2g", 0, 0.5, 0.2492], ["Au", "1a", 0, 0, 0], ["Zn", "1c", 0.5, 0.5, 0.5], ["Zn", "1d", 0, 0, 0.5], ["Zn", "2g", 0, 0.5, 0.8689], ["Ge", "1b", 0.5, 0.5, 0], ["Ge", "2g", 0, 0.5, 0.6351]], "relaxed_in": "r²SCAN", "starting_structure": "a calculated one from the Alexandria database"}, "ground_state": {"method": "r²SCAN", "program": "dft", "energy_above_hull_meV_per_atom": 16, "magnetic_order": "none"}, "notes_on_the_results": {"notes": ["By Löwdin's projections in the DFT code, Au's d orbitals hold 9.66 electrons, and dxy + dx²−y² − (dxz + dyz)/2 − dz² is +0.02, with z along the axis of Vzz. These counts move charge from anions to cations, so they compare only between sites with like neighbours, and to about 0.03 electron. A positive imbalance makes Vzz more positive, but uneven p orbitals, which aren't counted, often outweigh it.", "The gradient at Au is less sure than the known error says. Those of linear gold(I) were 11 to 38% too small, and those of square-planar gold(III) up to 1.9 mm/s off, most of all where the measured one is near zero.", "At La, Zn1, Zn2, Zn3, Ge1 and Ge2, a coarser mesh of k-points may change the gradient by up to a quarter, or by 0.04 × 10²¹ V/m² where it is small."]}, "run_times": {"this_property": ["r²SCAN single point with electric field gradients (10 atoms, 1,960 k-points): 4.1 min on 4 vCPUs (Intel Xeon).", "r²SCAN single point with electric field gradients on a coarser k-mesh as a check (10 atoms, 968 k-points): 39 s on 4 vCPUs (Intel Xeon).", "r²SCAN single point (10 atoms, 432 k-points): 36 s on 4 vCPUs (AMD EPYC).", "Together these used 21 vCPU-minutes."]}}